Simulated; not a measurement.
{"formula": "C12H16Br2N4NiO4", "space_group": "P2_1/c", "property": "electric field gradients and quadrupole couplings", "method": {"name": "r²SCAN+rVV10", "program": "our DFT code", "known_error": "In our tests on 74 crystals, none a known magnet or with a U, 83 quadrupole couplings lay typically 10% from the measured ones, but small ones can be far off, and in four salts with nearly degenerate d orbitals Fe's Mössbauer splittings were mostly 1.6 to 3 times too large."}, "notes": ["The gradients are for atoms at rest. Vzz is the tensor's principal value of largest size. A coupling is the size of eQVzz/h, for the isotope's tabulated quadrupole moment Q (Stone, IAEA, INDC(NDS)-0833, 2021). A site's number counts its element's sites in the structure's order.", "The gradient at Ni is less sure than the known error says. In our repeats of gradients over 0.3 × 10²¹ V/m² that passed our other checks, our DFT code's and VASP's sizes differed by over a quarter at 17 of 48 sites of Ni and 12 of 44 of Ir, against 4% of all others.", "The gradients are those of the magnetic state, whose order, uneven filling of the orbitals or slight distortion can give a site a gradient or an asymmetry that the structure's symmetry forbids. Where it makes a site's atoms differ, the largest is given. An NQR line leaves out the hyperfine field of that order, which would split it.", "Our tests had no ²H, and no ¹⁴N in a molecule. Where water or a CH₃, NH₃ or NH₄ group turns, a measured coupling is an average, and can be far smaller.", "The remaining notes are on the crystal's structure and ground state.", "Without a U, the gap in r²SCAN+rVV10 of a compound with moments on an open d shell can be several times too narrow.", "r²SCAN+rVV10 can choose the wrong magnetic order, or give one to a crystal that really has none."], "caution": "Some of these results are doubtful; see the notes after them.", "values": {"sites": {"N1": {"Vzz_1e21_V_per_m2": -6.93, "asymmetry": 0.16, "isotope": "14N", "quadrupole_coupling_size_MHz": 3.42, "highest_NQR_line_MHz": 2.71}, "N2": {"Vzz_1e21_V_per_m2": -6.08, "asymmetry": 0.3, "isotope": "14N", "quadrupole_coupling_size_MHz": 3.01, "highest_NQR_line_MHz": 2.48}, "H1": {"Vzz_1e21_V_per_m2": 3.56, "asymmetry": 0.12, "isotope": "2H", "quadrupole_coupling_size_MHz": 0.246, "highest_NQR_line_MHz": 0.192}, "H2": {"Vzz_1e21_V_per_m2": 3.67, "asymmetry": 0.12, "isotope": "2H", "quadrupole_coupling_size_MHz": 0.254, "highest_NQR_line_MHz": 0.198}, "H3": {"Vzz_1e21_V_per_m2": 2.72, "asymmetry": 0.08, "isotope": "2H", "quadrupole_coupling_size_MHz": 0.188, "highest_NQR_line_MHz": 0.145}, "H4": {"Vzz_1e21_V_per_m2": 3.27, "asymmetry": 0.18, "isotope": "2H", "quadrupole_coupling_size_MHz": 0.226, "highest_NQR_line_MHz": 0.179}, "H5": {"Vzz_1e21_V_per_m2": 2.75, "asymmetry": 0.05, "isotope": "2H", "quadrupole_coupling_size_MHz": 0.19, "highest_NQR_line_MHz": 0.145}, "H6": {"Vzz_1e21_V_per_m2": 3.17, "asymmetry": 0.16, "isotope": "2H", "quadrupole_coupling_size_MHz": 0.219, "highest_NQR_line_MHz": 0.173}, "H7": {"Vzz_1e21_V_per_m2": 2.85, "asymmetry": 0.05, "isotope": "2H", "quadrupole_coupling_size_MHz": 0.197, "highest_NQR_line_MHz": 0.15}, "H8": {"Vzz_1e21_V_per_m2": 2.72, "asymmetry": 0.06, "isotope": "2H", "quadrupole_coupling_size_MHz": 0.188, "highest_NQR_line_MHz": 0.144}, "Ni": {"Vzz_1e21_V_per_m2": -6.65, "asymmetry": 0.97, "isotope": "61Ni", "quadrupole_coupling_size_MHz": 26.0, "highest_NQR_line_MHz": 14.9}, "C1": {"Vzz_1e21_V_per_m2": 1.99, "asymmetry": 0.95}, "C2": {"Vzz_1e21_V_per_m2": 3.45, "asymmetry": 0.3}, "C3": {"Vzz_1e21_V_per_m2": 3.19, "asymmetry": 0.14}, "C4": {"Vzz_1e21_V_per_m2": 3.17, "asymmetry": 0.87}, "C5": {"Vzz_1e21_V_per_m2": 3.5, "asymmetry": 0.07}, "C6": {"Vzz_1e21_V_per_m2": 3.94, "asymmetry": 0.05}, "O1": {"Vzz_1e21_V_per_m2": -14.0, "asymmetry": 0.73, "isotope": "17O", "quadrupole_coupling_size_MHz": 8.65, "highest_NQR_line_MHz": 2.39}, "O2": {"Vzz_1e21_V_per_m2": -11.5, "asymmetry": 0.8, "isotope": "17O", "quadrupole_coupling_size_MHz": 7.09, "highest_NQR_line_MHz": 1.94}, "Br": {"Vzz_1e21_V_per_m2": -5.67, "asymmetry": 0.78, "Vzz_axis": "at 77° to the line to its nearest atom, an H", "isotope": "79Br", "quadrupole_coupling_size_MHz": 42.3, "highest_NQR_line_MHz": 23.2}}}, "structure": {"cell": {"a": 6.303, "b": 10.148, "c": 13.466, "beta": 111.08}, "sites": [["N", "4e", 0.2117, 0.1448, 0.0772], ["N", "4e", 0.2634, 0.6351, 0.9991], ["H", "4e", 0.0011, -0.0052, 0.8001], ["H", "4e", 0.1066, 0.1305, 0.853], ["H", "4e", 0.1374, 0.0401, 0.6364], ["H", "4e", 0.2058, 0.5526, 0.9546], ["H", "4e", 0.2542, 0.7255, 0.2723], ["H", "4e", 0.4317, 0.6396, 0.0458], ["H", "4e", 0.4468, 0.5613, 0.7649], ["H", "4e", 0.488, 0.5409, 0.3793], ["Ni", "2a", 0, 0, 0], ["C", "4e", 0.1073, 0.2404, 0.5789], ["C", "4e", 0.1395, 0.7428, 0.9894], ["C", "4e", 0.2241, 0.1322, 0.6355], ["C", "4e", 0.4356, 0.1344, 0.1281], ["C", "4e", 0.4357, 0.7382, 0.3137], ["C", "4e", 0.4564, 0.144, 0.6907], ["O", "4e", 0.0938, 0.0369, 0.8673], ["O", "4e", 0.2223, 0.6532, 0.5378], ["Br", "4e", 0.1717, 0.1396, 0.3444]], "relaxed_in": "r²SCAN+rVV10", "starting_structure": "a measured one from the Crystallography Open Database"}, "ground_state": {"method": "r²SCAN+rVV10", "program": "our DFT code", "energy_above_hull_meV_per_atom": 144, "magnetic_order": "ferromagnetic", "kind_of_order_is_decided_in_this_method": false}, "notes_on_the_results": {"notes": ["By Löwdin's projections, Br's p orbital along the axis of Vzz holds 1.93 electrons, and the two across it 1.87 each on average. These counts move charge from anions to cations, so they compare only between sites with like neighbours, and to about 0.03 electron. In our tests an imbalance of under 0.2 electron followed the gradient poorly.", "Where the asymmetry is near 1, Vzz's sign and axis say little.", "The remaining notes are on the crystal's structure and ground state.", "Its volume ends 6% smaller than in the measured structure from which it began. The calculation leaves out thermal and zero-point expansion.", "The magnetic order is undecided, since the lowest states are too close to rank with confidence."]}, "run_times": {"this_property": ["Our DFT code, r²SCAN+rVV10 single point with electric field gradients (78 atoms, 48 k-points, spin-polarised): 1.7 min on 16 vCPUs (Intel Xeon).", "Our DFT code, r²SCAN+rVV10 single point (78 atoms, 48 k-points, spin-polarised): 2.8 min on 16 vCPUs (Intel Xeon).", "Together these used 72 vCPU-minutes."]}}